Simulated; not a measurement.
{"material": "amorphous Ti₀.₈La₀.₂O₁.₉ on 4H-SiC", "family": "amorphous insulators on GaN and silicon carbide", "design": {"channel": "4H-SiC", "host": "Ti", "guest": "La", "share": 0.2, "nitrogen": 0}, "what": "one periodic stack of amorphous Ti₀.₈La₀.₂O₁.₉ and 4H-SiC(0001), with two interfaces", "formula": "La6Ti24C120H24O69Si120", "method": "Quenched from the melt with the learned potential PET-MAD, and partly relaxed in r²SCAN with the channel's inner planes held. The barriers use this stack's line-up, HSE06 edges for the channel, and dielectric-dependent PBE0 edges for the vibrating glass. The channel is two mirrored halves, whose backs are capped with hydrogen and face each other across a gap.", "check_against_measurements": {"summary": "Barriers for holes were compared with 18 photoemission values from three groups, mostly of simple oxides on GaN. A change of insulator within one group's values was 0.63 eV off, against 1.03 eV for predicting no change, but among the metal oxides alone it was hardly better than predicting no change. Barriers for electrons failed the same check (1.6 eV off, no better than no change), and oxynitrides, the interface's own dipole and the other properties are unchecked.", "properties": {"barrier for holes": {"bar": "missed, with an error in a change of 0.63 eV, where 0.5 was allowed and predicting no change gives 1.03", "least_change_taken_as_resolved": "0.65 eV"}}, "failed": {"barrier for electrons": "an error in a change of 1.63 eV, against a bar of 0.50 and 1.60 for predicting no change"}}, "known_limit": "Against 12 measured cases on GaN and SiC, ten of this method's conduction edges were within about 0.8 eV, as often high as low. MgO's was about 3 eV too low, and that of an oxide of Al and Ti 1.5 eV too high. So a change in the barrier for electrons between insulators was no better than predicting none.", "caveats": ["By our own rule, a cell is partly crystallised if its cations' strongest Bragg peak is over half a perfect crystal's. Glassy ones have 0.15 to 0.4 of it, and some lie between.", "The hybrid's gaps of these glasses can miss those of real films by about 2 eV either way. Silica's is 9.9 eV against a measured 8.9 (Afanas'ev and Stesmans, 2000), and MgO's barriers on GaN are 2.3 eV for holes and 0.1 for electrons, against a measured 1.2 and 2.8 (Supardan and colleagues, 2019)."], "quench_ps": 13.8, "partly_crystallised": false, "strongest_bragg_peak_of_the_cations": 0.31, "barriers_ev": {"electrons": -0.258, "holes": 1.945}, "r2scan_gap_at_one_k_point_ev": 1.754, "largest_force_left_ev_angstrom": 0.038, "structure_from_learned_potential": {"lattice_angstrom": [[9.228, 5.328, 0.0], [-9.228, 5.328, 0.0], [0.0, 0.0, 42.459]], "sites_fractional": [["Si", 0.9982, 0.5006, 0.6473], ["Si", 0.1625, 0.8336, 0.6445], ["Si", 0.9981, 0.9989, 0.6444], ["Si", 0.1642, 0.3362, 0.645], ["Si", 0.3275, 0.666, 0.6457], ["Si", 0.3345, 0.1698, 0.6462], ["Si", 0.4933, 0.4982, 0.6464], ["Si", 0.6637, 0.8304, 0.6457], ["Si", 0.5002, 0.0024, 0.6453], ["Si", 0.6703, 0.3351, 0.6458], ["Si", 0.8348, 0.6678, 0.6452], ["Si", 0.8321, 0.1682, 0.6447], ["C", 0.1633, 0.667, 0.6309], ["C", 0.3319, 0.001, 0.6314], ["C", 0.1663, 0.1684, 0.6314], ["C", 0.3315, 0.5022, 0.6302], ["C", 0.4972, 0.8328, 0.6316], ["C", 0.5014, 0.3355, 0.6317], ["C", 0.664, 0.6638, 0.6316], ["C", 0.8305, 0.9993, 0.6311], ["C", 0.6653, 0.1671, 0.6301], ["C", 0.8343, 0.5015, 0.6308], ["C", 0.9987, 0.834, 0.6293], ["C", 0.9983, 0.3353, 0.6305], ["Si", 0.1656, 0.6662, 0.5863], ["Si", 0.333, 0.0003, 0.5864], ["Si", 0.1668, 0.1671, 0.5865], ["Si", 0.3332, 0.5006, 0.5861], ["Si", 0.4994, 0.833, 0.5865], ["Si", 0.5005, 0.334, 0.5867], ["Si", 0.6659, 0.6657, 0.5866], ["Si", 0.8326, 0.9997, 0.5863], ["Si", 0.6664, 0.1669, 0.586], ["Si", 0.8337, 0.5002, 0.5864], ["Si", 0.9998, 0.8332, 0.5856], ["Si", 0.9997, 0.3341, 0.5862], ["C", 0.1667, 0.5, 0.5714], ["C", 0.3333, 0.8333, 0.5714], ["C", 0.1667, 1.0, 0.5714], ["C", 0.3333, 0.3333, 0.5714], ["C", 0.5, 0.6667, 0.5714], ["C", 0.5, 0.1667, 0.5714], ["C", 0.6667, 0.5, 0.5714], ["C", 0.8333, 0.8333, 0.5714], ["C", 0.6667, 1.0, 0.5714], ["C", 0.8333, 0.3333, 0.5714], ["C", 0.0, 0.6667, 0.5714], ["C", 0.0, 0.1667, 0.5714], ["Si", 0.1667, 0.5, 0.5268], ["Si", 0.3333, 0.8333, 0.5268], ["Si", 0.1667, 1.0, 0.5268], ["Si", 0.3333, 0.3333, 0.5268], ["Si", 0.5, 0.6667, 0.5268], ["Si", 0.5, 0.1667, 0.5268], ["Si", 0.6667, 0.5, 0.5268], ["Si", 0.8333, 0.8333, 0.5268], ["Si", 0.6667, 1.0, 0.5268], ["Si", 0.8333, 0.3333, 0.5268], ["Si", 0.0, 0.6667, 0.5268], ["Si", 0.0, 0.1667, 0.5268], ["C", 0.1667, 0.6667, 0.512], ["C", 0.3333, 0.0, 0.512], ["C", 0.1667, 0.1667, 0.512], ["C", 0.3333, 0.5, 0.512], ["C", 0.5, 0.8333, 0.512], ["C", 0.5, 0.3333, 0.512], ["C", 0.6667, 0.6667, 0.512], ["C", 0.8333, 0.0, 0.512], ["C", 0.6667, 0.1667, 0.512], ["C", 0.8333, 0.5, 0.512], ["C", 0.0, 0.8333, 0.512], ["C", 0.0, 0.3333, 0.512], ["Si", 0.1667, 0.6667, 0.4675], ["Si", 0.3333, 0.0, 0.4675], ["Si", 0.1667, 0.1667, 0.4675], ["Si", 0.3333, 0.5, 0.4675], ["Si", 0.5, 0.8333, 0.4675], ["Si", 0.5, 0.3333, 0.4675], ["Si", 0.6667, 0.6667, 0.4675], ["Si", 0.8333, 0.0, 0.4675], ["Si", 0.6667, 0.1667, 0.4675], ["Si", 0.8333, 0.5, 0.4675], ["Si", 0.0, 0.8333, 0.4675], ["Si", 0.0, 0.3333, 0.4675], ["C", 1.0, 0.5, 0.4528], ["C", 0.1667, 0.8333, 0.4528], ["C", 0.0, 0.0, 0.4528], ["C", 0.1667, 0.3333, 0.4528], ["C", 0.3333, 0.6667, 0.4528], ["C", 0.3333, 0.1667, 0.4528], ["C", 0.5, 0.5, 0.4528], ["C", 0.6667, 0.8333, 0.4528], ["C", 0.5, 1.0, 0.4528], ["C", 0.6667, 0.3333, 0.4528], ["C", 0.8333, 0.6667, 0.4528], ["C", 0.8333, 0.1667, 0.4528], ["Si", 1.0, 0.5, 0.4082], ["Si", 0.1667, 0.8333, 0.4082], ["Si", 0.0, 0.0, 0.4082], ["Si", 0.1667, 0.3333, 0.4082], ["Si", 0.3333, 0.6667, 0.4082], ["Si", 0.3333, 0.1667, 0.4082], ["Si", 0.5, 0.5, 0.4082], ["Si", 0.6667, 0.8333, 0.4082], ["Si", 0.5, 1.0, 0.4082], ["Si", 0.6667, 0.3333, 0.4082], ["Si", 0.8333, 0.6667, 0.4082], ["Si", 0.8333, 0.1667, 0.4082], ["C", 0.1667, 0.6667, 0.3934], ["C", 0.3333, 0.0, 0.3934], ["C", 0.1667, 0.1667, 0.3934], ["C", 0.3333, 0.5, 0.3934], ["C", 0.5, 0.8333, 0.3934], ["C", 0.5, 0.3333, 0.3934], ["C", 0.6667, 0.6667, 0.3934], ["C", 0.8333, 0.0, 0.3934], ["C", 0.6667, 0.1667, 0.3934], ["C", 0.8333, 0.5, 0.3934], ["C", 0.0, 0.8333, 0.3934], ["C", 0.0, 0.3333, 0.3934], ["H", 0.1667, 0.6667, 0.3682], ["H", 0.3333, 0.0, 0.3682], ["H", 0.1667, 0.1667, 0.3682], ["H", 0.3333, 0.5, 0.3682], ["H", 0.5, 0.8333, 0.3682], ["H", 0.5, 0.3333, 0.3682], ["H", 0.6667, 0.6667, 0.3682], ["H", 0.8333, 0.0, 0.3682], ["H", 0.6667, 0.1667, 0.3682], ["H", 0.8333, 0.5, 0.3682], ["H", 0.0, 0.8333, 0.3682], ["H", 0.0, 0.3333, 0.3682], ["Si", 0.9995, 0.4983, 0.9989], ["Si", 0.1686, 0.8379, 0.9991], ["Si", 0.9954, 0.9984, 0.9982], ["Si", 0.1687, 0.334, 0.0013], ["Si", 0.3378, 0.6666, 0.9991], ["Si", 0.3372, 0.1681, 0.0015], ["Si", 0.5014, 0.4994, 0.9993], ["Si", 0.6668, 0.8384, 0.0001], ["Si", 0.4977, 0.9972, 0.0009], ["Si", 0.6669, 0.3347, 0.9997], ["Si", 0.8348, 0.6668, 0.9987], ["Si", 0.8368, 0.1687, 0.0016], ["C", 0.1683, 0.6676, 0.0125], ["C", 0.334, 0.0004, 0.0158], ["C", 0.1657, 0.1648, 0.0137], ["C", 0.3357, 0.5004, 0.0147], ["C", 0.4992, 0.8325, 0.0155], ["C", 0.5018, 0.3358, 0.0155], ["C", 0.667, 0.6686, 0.0132], ["C", 0.8338, 0.0008, 0.0155], ["C", 0.6665, 0.1663, 0.014], ["C", 0.8349, 0.5003, 0.0143], ["C", 0.0006, 0.8349, 0.014], ["C", 0.0027, 0.3355, 0.0156], ["Si", 0.1668, 0.6669, 0.0584], ["Si", 0.3332, 0.9998, 0.0597], ["Si", 0.1659, 0.1657, 0.059], ["Si", 0.334, 0.5003, 0.0593], ["Si", 0.4997, 0.833, 0.0596], ["Si", 0.5006, 0.3342, 0.0595], ["Si", 0.6667, 0.6669, 0.0586], ["Si", 0.8335, 0.9998, 0.0595], ["Si", 0.6664, 0.1666, 0.0591], ["Si", 0.8338, 0.5002, 0.0589], ["Si", 0.0001, 0.8338, 0.0587], ["Si", 0.0005, 0.334, 0.0597], ["C", 0.1667, 0.5, 0.074], ["C", 0.3333, 0.8333, 0.074], ["C", 0.1667, 1.0, 0.074], ["C", 0.3333, 0.3333, 0.074], ["C", 0.5, 0.6667, 0.074], ["C", 0.5, 0.1667, 0.074], ["C", 0.6667, 0.5, 0.074], ["C", 0.8333, 0.8333, 0.074], ["C", 0.6667, 1.0, 0.074], ["C", 0.8333, 0.3333, 0.074], ["C", 0.0, 0.6667, 0.074], ["C", 0.0, 0.1667, 0.074], ["Si", 0.1667, 0.5, 0.1186], ["Si", 0.3333, 0.8333, 0.1186], ["Si", 0.1667, 1.0, 0.1186], ["Si", 0.3333, 0.3333, 0.1186], ["Si", 0.5, 0.6667, 0.1186], ["Si", 0.5, 0.1667, 0.1186], ["Si", 0.6667, 0.5, 0.1186], ["Si", 0.8333, 0.8333, 0.1186], ["Si", 0.6667, 1.0, 0.1186], ["Si", 0.8333, 0.3333, 0.1186], ["Si", 0.0, 0.6667, 0.1186], ["Si", 0.0, 0.1667, 0.1186], ["C", 0.1667, 0.6667, 0.1335], ["C", 0.3333, 0.0, 0.1335], ["C", 0.1667, 0.1667, 0.1335], ["C", 0.3333, 0.5, 0.1335], ["C", 0.5, 0.8333, 0.1335], ["C", 0.5, 0.3333, 0.1335], ["C", 0.6667, 0.6667, 0.1335], ["C", 0.8333, 0.0, 0.1335], ["C", 0.6667, 0.1667, 0.1335], ["C", 0.8333, 0.5, 0.1335], ["C", 0.0, 0.8333, 0.1335], ["C", 0.0, 0.3333, 0.1335], ["Si", 0.1667, 0.6667, 0.1779], ["Si", 0.3333, 0.0, 0.1779], ["Si", 0.1667, 0.1667, 0.1779], ["Si", 0.3333, 0.5, 0.1779], ["Si", 0.5, 0.8333, 0.1779], ["Si", 0.5, 0.3333, 0.1779], ["Si", 0.6667, 0.6667, 0.1779], ["Si", 0.8333, 0.0, 0.1779], ["Si", 0.6667, 0.1667, 0.1779], ["Si", 0.8333, 0.5, 0.1779], ["Si", 0.0, 0.8333, 0.1779], ["Si", 0.0, 0.3333, 0.1779], ["C", 1.0, 0.5, 0.1926], ["C", 0.1667, 0.8333, 0.1926], ["C", 0.0, 0.0, 0.1926], ["C", 0.1667, 0.3333, 0.1926], ["C", 0.3333, 0.6667, 0.1926], ["C", 0.3333, 0.1667, 0.1926], ["C", 0.5, 0.5, 0.1926], ["C", 0.6667, 0.8333, 0.1926], ["C", 0.5, 1.0, 0.1926], ["C", 0.6667, 0.3333, 0.1926], ["C", 0.8333, 0.6667, 0.1926], ["C", 0.8333, 0.1667, 0.1926], ["Si", 1.0, 0.5, 0.2372], ["Si", 0.1667, 0.8333, 0.2372], ["Si", 0.0, 0.0, 0.2372], ["Si", 0.1667, 0.3333, 0.2372], ["Si", 0.3333, 0.6667, 0.2372], ["Si", 0.3333, 0.1667, 0.2372], ["Si", 0.5, 0.5, 0.2372], ["Si", 0.6667, 0.8333, 0.2372], ["Si", 0.5, 1.0, 0.2372], ["Si", 0.6667, 0.3333, 0.2372], ["Si", 0.8333, 0.6667, 0.2372], ["Si", 0.8333, 0.1667, 0.2372], ["C", 0.1667, 0.6667, 0.2521], ["C", 0.3333, 0.0, 0.2521], ["C", 0.1667, 0.1667, 0.2521], ["C", 0.3333, 0.5, 0.2521], ["C", 0.5, 0.8333, 0.2521], ["C", 0.5, 0.3333, 0.2521], ["C", 0.6667, 0.6667, 0.2521], ["C", 0.8333, 0.0, 0.2521], ["C", 0.6667, 0.1667, 0.2521], ["C", 0.8333, 0.5, 0.2521], ["C", 0.0, 0.8333, 0.2521], ["C", 0.0, 0.3333, 0.2521], ["H", 0.1667, 0.6667, 0.2773], ["H", 0.3333, 0.0, 0.2773], ["H", 0.1667, 0.1667, 0.2773], ["H", 0.3333, 0.5, 0.2773], ["H", 0.5, 0.8333, 0.2773], ["H", 0.5, 0.3333, 0.2773], ["H", 0.6667, 0.6667, 0.2773], ["H", 0.8333, 0.0, 0.2773], ["H", 0.6667, 0.1667, 0.2773], ["H", 0.8333, 0.5, 0.2773], ["H", 0.0, 0.8333, 0.2773], ["H", 0.0, 0.3333, 0.2773], ["Ti", 0.0311, 0.1548, 0.7592], ["O", 0.6552, 0.8138, 0.6839], ["Ti", 0.828, 0.0202, 0.933], ["O", 0.6882, 0.4488, 0.9017], ["O", 0.3349, 0.8398, 0.7336], ["Ti", 0.5537, 0.3612, 0.9292], ["O", 0.7248, 0.5689, 0.7901], ["O", 0.355, 0.1689, 0.9633], ["O", 0.4911, 0.6789, 0.9077], ["Ti", 0.1282, 0.923, 0.7736], ["O", 0.6911, 0.3352, 0.684], ["O", 0.9517, 0.4455, 0.8698], ["O", 0.9946, 0.8325, 0.8043], ["O", 0.3053, 0.6557, 0.6848], ["O", 0.9661, 0.2661, 0.7386], ["O", 0.1789, 0.8597, 0.9606], ["Ti", 0.7152, 0.7823, 0.8705], ["Ti", 0.522, 0.0235, 0.7258], ["Ti", 0.4225, 0.2725, 0.7221], ["O", 0.8749, 0.7697, 0.8611], ["O", 0.1224, 0.7992, 0.8629], ["O", 0.4138, 0.1232, 0.7437], ["O", 0.1819, 0.5559, 0.7409], ["Ti", 0.7033, 0.9398, 0.8024], ["Ti", 0.0314, 0.4367, 0.7666], ["O", 0.6629, 0.8671, 0.9619], ["O", 0.2038, 0.0287, 0.912], ["O", 0.0528, 0.0506, 0.8683], ["Ti", 0.0326, 0.3497, 0.9375], ["O", 0.289, 0.3238, 0.7368], ["O", 0.103, 0.3188, 0.7883], ["Ti", 0.2613, 0.3107, 0.8075], ["La", 0.4964, 0.1593, 0.8057], ["O", 0.9963, 0.5008, 0.6863], ["La", 0.9811, 0.7941, 0.9215], ["O", 0.6067, 0.7517, 0.79], ["La", 0.1763, 0.5051, 0.8554], ["O", 0.2868, 0.0709, 0.8508], ["O", 0.2738, 0.9171, 0.7928], ["La", 0.3569, 0.7397, 0.7844], ["O", 0.5135, 0.0445, 0.8541], ["Ti", 0.5, 0.8403, 0.9316], ["O", 0.8325, 0.1809, 0.683], ["Ti", 0.3668, 0.5084, 0.9289], ["Ti", 0.6308, 0.7722, 0.7254], ["O", 0.7927, 0.7464, 0.736], ["O", 0.3629, 0.6658, 0.9605], ["O", 0.997, 0.4774, 0.96], ["Ti", 0.5493, 0.5658, 0.808], ["O", 0.7261, 0.9227, 0.8456], ["O", 0.176, 0.1191, 0.792], ["Ti", 0.3423, 0.8984, 0.8649], ["O", 0.056, 0.0044, 0.7405], ["O", 0.4935, 0.4872, 0.9599], ["La", 0.717, 0.2319, 0.8819], ["Ti", 0.0726, 0.9188, 0.8434], ["O", 0.3481, 0.1804, 0.6845], ["O", 0.9331, 0.1956, 0.9093], ["O", 0.3542, 0.5274, 0.8073], ["O", 0.3682, 0.353, 0.908], ["O", 0.6593, 0.339, 0.9618], ["O", 0.6014, 0.43, 0.7356], ["Ti", 0.312, 0.4786, 0.7108], ["O", 0.6183, 0.9244, 0.738], ["O", 0.8541, 0.6828, 0.6835], ["O", 0.4632, 0.4873, 0.6853], ["O", 0.1717, 0.3548, 0.6831], ["O", 0.2355, 0.3096, 0.8496], ["O", 0.3602, 0.8703, 0.9083], ["O", 0.6804, 0.1937, 0.7364], ["O", 0.1491, 0.8252, 0.6838], ["O", 0.0693, 0.5446, 0.8027], ["O", 0.6981, 0.3208, 0.8331], ["O", 0.4932, 0.1745, 0.912], ["O", 0.8582, 0.178, 0.9633], ["Ti", 0.8254, 0.3117, 0.7097], ["O", 0.5967, 0.6062, 0.8483], ["Ti", 0.1835, 0.7066, 0.7128], ["O", 0.8405, 0.667, 0.961], ["O", 0.4766, 0.9768, 0.9623], ["O", 0.9696, 0.9919, 0.9595], ["La", 0.8721, 0.5564, 0.8346], ["Ti", 0.2398, 0.1703, 0.88], ["O", 0.3389, 0.7518, 0.8437], ["O", 0.6539, 0.9919, 0.9128], ["O", 0.4532, 0.3605, 0.8019], ["Ti", 0.3462, 0.0281, 0.9362], ["O", 0.8745, 0.0427, 0.782], ["O", 0.5685, 0.9853, 0.7946], ["O", 0.1729, 0.3424, 0.9621], ["O", 0.5054, 0.0092, 0.6839], ["O", 0.4563, 0.6289, 0.7369], ["Ti", 0.9735, 0.8399, 0.7099], ["O", 0.994, 0.9814, 0.6825], ["Ti", 0.7707, 0.5609, 0.75], ["O", 0.8035, 0.8601, 0.9094], ["O", 0.0559, 0.7608, 0.7405], ["O", 0.1888, 0.4724, 0.9113], ["O", 0.8797, 0.4615, 0.7484]]}, "structure_after_r2scan": {"lattice_angstrom": [[9.228, 5.328, 0.0], [-9.228, 5.328, 0.0], [0.0, 0.0, 42.459]], "sites_fractional": [["Si", 0.998, 0.4996, 0.647], ["Si", 0.162, 0.8324, 0.6446], ["Si", 0.9985, 0.9981, 0.6445], ["Si", 0.1638, 0.3346, 0.645], ["Si", 0.3271, 0.6647, 0.6456], ["Si", 0.3346, 0.1688, 0.6461], ["Si", 0.4936, 0.4976, 0.646], ["Si", 0.6635, 0.8301, 0.6457], ["Si", 0.5, 0.0012, 0.6451], ["Si", 0.6697, 0.3341, 0.6455], ["Si", 0.8341, 0.667, 0.6453], ["Si", 0.8324, 0.1674, 0.6446], ["C", 0.1633, 0.6663, 0.6308], ["C", 0.3315, 1.0, 0.6315], ["C", 0.1663, 0.1674, 0.6314], ["C", 0.3311, 0.5009, 0.6302], ["C", 0.497, 0.8318, 0.6316], ["C", 0.5012, 0.3346, 0.6315], ["C", 0.664, 0.6637, 0.6316], ["C", 0.8307, 0.9987, 0.6312], ["C", 0.6653, 0.1661, 0.63], ["C", 0.8337, 0.5008, 0.6308], ["C", 0.9984, 0.8331, 0.6293], ["C", 0.9985, 0.3343, 0.6305], ["Si", 0.1656, 0.6661, 0.5863], ["Si", 0.3328, 1.0, 0.5864], ["Si", 0.1667, 0.1669, 0.5865], ["Si", 0.3331, 0.5004, 0.5861], ["Si", 0.4993, 0.8328, 0.5865], ["Si", 0.5006, 0.3339, 0.5866], ["Si", 0.666, 0.6656, 0.5866], ["Si", 0.8327, 0.9996, 0.5864], ["Si", 0.6664, 0.1666, 0.586], ["Si", 0.8337, 0.5002, 0.5864], ["Si", 0.9997, 0.833, 0.5857], ["Si", 0.9998, 0.3339, 0.5862], ["C", 0.1667, 0.5, 0.5714], ["C", 0.3333, 0.8333, 0.5714], ["C", 0.1667, 1.0, 0.5714], ["C", 0.3333, 0.3333, 0.5714], ["C", 0.5, 0.6667, 0.5714], ["C", 0.5, 0.1667, 0.5714], ["C", 0.6667, 0.5, 0.5714], ["C", 0.8333, 0.8333, 0.5714], ["C", 0.6667, 1.0, 0.5714], ["C", 0.8333, 0.3333, 0.5714], ["C", 0.0, 0.6667, 0.5714], ["C", 0.0, 0.1667, 0.5714], ["Si", 0.1667, 0.5, 0.5268], ["Si", 0.3333, 0.8333, 0.5268], ["Si", 0.1667, 1.0, 0.5268], ["Si", 0.3333, 0.3333, 0.5268], ["Si", 0.5, 0.6667, 0.5268], ["Si", 0.5, 0.1667, 0.5268], ["Si", 0.6667, 0.5, 0.5268], ["Si", 0.8333, 0.8333, 0.5268], ["Si", 0.6667, 1.0, 0.5268], ["Si", 0.8333, 0.3333, 0.5268], ["Si", 0.0, 0.6667, 0.5268], ["Si", 0.0, 0.1667, 0.5268], ["C", 0.1667, 0.6667, 0.512], ["C", 0.3333, 0.0, 0.512], ["C", 0.1667, 0.1667, 0.512], ["C", 0.3333, 0.5, 0.512], ["C", 0.5, 0.8333, 0.512], ["C", 0.5, 0.3333, 0.512], ["C", 0.6667, 0.6667, 0.512], ["C", 0.8333, 0.0, 0.512], ["C", 0.6667, 0.1667, 0.512], ["C", 0.8333, 0.5, 0.512], ["C", 0.0, 0.8333, 0.512], ["C", 0.0, 0.3333, 0.512], ["Si", 0.1667, 0.6667, 0.4675], ["Si", 0.3333, 0.0, 0.4675], ["Si", 0.1667, 0.1667, 0.4675], ["Si", 0.3333, 0.5, 0.4675], ["Si", 0.5, 0.8333, 0.4675], ["Si", 0.5, 0.3333, 0.4675], ["Si", 0.6667, 0.6667, 0.4675], ["Si", 0.8333, 0.0, 0.4675], ["Si", 0.6667, 0.1667, 0.4675], ["Si", 0.8333, 0.5, 0.4675], ["Si", 0.0, 0.8333, 0.4675], ["Si", 0.0, 0.3333, 0.4675], ["C", 1.0, 0.5, 0.4528], ["C", 0.1667, 0.8333, 0.4528], ["C", 0.0, 0.0, 0.4528], ["C", 0.1667, 0.3333, 0.4528], ["C", 0.3333, 0.6667, 0.4528], ["C", 0.3333, 0.1667, 0.4528], ["C", 0.5, 0.5, 0.4528], ["C", 0.6667, 0.8333, 0.4528], ["C", 0.5, 1.0, 0.4528], ["C", 0.6667, 0.3333, 0.4528], ["C", 0.8333, 0.6667, 0.4528], ["C", 0.8333, 0.1667, 0.4528], ["Si", 1.0, 0.5, 0.4082], ["Si", 0.1667, 0.8333, 0.4082], ["Si", 0.0, 0.0, 0.4082], ["Si", 0.1667, 0.3333, 0.4082], ["Si", 0.3333, 0.6667, 0.4082], ["Si", 0.3333, 0.1667, 0.4082], ["Si", 0.5, 0.5, 0.4082], ["Si", 0.6667, 0.8333, 0.4082], ["Si", 0.5, 1.0, 0.4082], ["Si", 0.6667, 0.3333, 0.4082], ["Si", 0.8333, 0.6667, 0.4082], ["Si", 0.8333, 0.1667, 0.4082], ["C", 0.1667, 0.6667, 0.3934], ["C", 0.3333, 0.0, 0.3934], ["C", 0.1667, 0.1667, 0.3934], ["C", 0.3333, 0.5, 0.3934], ["C", 0.5, 0.8333, 0.3934], ["C", 0.5, 0.3333, 0.3934], ["C", 0.6667, 0.6667, 0.3934], ["C", 0.8333, 0.0, 0.3934], ["C", 0.6667, 0.1667, 0.3934], ["C", 0.8333, 0.5, 0.3934], ["C", 0.0, 0.8333, 0.3934], ["C", 0.0, 0.3333, 0.3934], ["H", 0.1667, 0.6667, 0.3682], ["H", 0.3333, 0.0, 0.3682], ["H", 0.1667, 0.1667, 0.3682], ["H", 0.3333, 0.5, 0.3682], ["H", 0.5, 0.8333, 0.3682], ["H", 0.5, 0.3333, 0.3682], ["H", 0.6667, 0.6667, 0.3682], ["H", 0.8333, 0.0, 0.3682], ["H", 0.6667, 0.1667, 0.3682], ["H", 0.8333, 0.5, 0.3682], ["H", 0.0, 0.8333, 0.3682], ["H", 0.0, 0.3333, 0.3682], ["Si", 0.9997, 0.4972, 0.9989], ["Si", 0.1686, 0.8364, 0.9994], ["Si", 0.9959, 0.9974, 0.9987], ["Si", 0.1693, 0.3337, 0.001], ["Si", 0.3386, 0.6658, 0.999], ["Si", 0.3372, 0.1669, 0.0014], ["Si", 0.5015, 0.4981, 0.9993], ["Si", 0.6672, 0.8376, 0.0005], ["Si", 0.4981, 0.9962, 0.0011], ["Si", 0.667, 0.3338, 0.9998], ["Si", 0.8344, 0.6652, 0.9992], ["Si", 0.8369, 0.168, 0.0015], ["C", 0.1688, 0.6666, 0.0124], ["C", 0.3342, 0.9995, 0.0158], ["C", 0.1664, 0.1646, 0.0136], ["C", 0.3359, 0.4995, 0.0145], ["C", 0.4995, 0.8318, 0.0156], ["C", 0.5017, 0.3345, 0.0154], ["C", 0.667, 0.6676, 0.0133], ["C", 0.8342, 0.0004, 0.0156], ["C", 0.6669, 0.1657, 0.014], ["C", 0.8351, 0.499, 0.0144], ["C", 0.0006, 0.8336, 0.0141], ["C", 0.0031, 0.3346, 0.0155], ["Si", 0.167, 0.6665, 0.0583], ["Si", 0.3333, 0.9996, 0.0597], ["Si", 0.1661, 0.1658, 0.0589], ["Si", 0.334, 0.5001, 0.0592], ["Si", 0.4996, 0.8327, 0.0596], ["Si", 0.5005, 0.3339, 0.0595], ["Si", 0.6665, 0.6667, 0.0586], ["Si", 0.8335, 0.9997, 0.0595], ["Si", 0.6665, 0.1664, 0.059], ["Si", 0.8339, 0.4998, 0.0589], ["Si", 0.0001, 0.8335, 0.0588], ["Si", 0.0006, 0.3338, 0.0595], ["C", 0.1667, 0.5, 0.074], ["C", 0.3333, 0.8333, 0.074], ["C", 0.1667, 1.0, 0.074], ["C", 0.3333, 0.3333, 0.074], ["C", 0.5, 0.6667, 0.074], ["C", 0.5, 0.1667, 0.074], ["C", 0.6667, 0.5, 0.074], ["C", 0.8333, 0.8333, 0.074], ["C", 0.6667, 1.0, 0.074], ["C", 0.8333, 0.3333, 0.074], ["C", 0.0, 0.6667, 0.074], ["C", 0.0, 0.1667, 0.074], ["Si", 0.1667, 0.5, 0.1186], ["Si", 0.3333, 0.8333, 0.1186], ["Si", 0.1667, 1.0, 0.1186], ["Si", 0.3333, 0.3333, 0.1186], ["Si", 0.5, 0.6667, 0.1186], ["Si", 0.5, 0.1667, 0.1186], ["Si", 0.6667, 0.5, 0.1186], ["Si", 0.8333, 0.8333, 0.1186], ["Si", 0.6667, 1.0, 0.1186], ["Si", 0.8333, 0.3333, 0.1186], ["Si", 0.0, 0.6667, 0.1186], ["Si", 0.0, 0.1667, 0.1186], ["C", 0.1667, 0.6667, 0.1335], ["C", 0.3333, 0.0, 0.1335], ["C", 0.1667, 0.1667, 0.1335], ["C", 0.3333, 0.5, 0.1335], ["C", 0.5, 0.8333, 0.1335], ["C", 0.5, 0.3333, 0.1335], ["C", 0.6667, 0.6667, 0.1335], ["C", 0.8333, 0.0, 0.1335], ["C", 0.6667, 0.1667, 0.1335], ["C", 0.8333, 0.5, 0.1335], ["C", 0.0, 0.8333, 0.1335], ["C", 0.0, 0.3333, 0.1335], ["Si", 0.1667, 0.6667, 0.1779], ["Si", 0.3333, 0.0, 0.1779], ["Si", 0.1667, 0.1667, 0.1779], ["Si", 0.3333, 0.5, 0.1779], ["Si", 0.5, 0.8333, 0.1779], ["Si", 0.5, 0.3333, 0.1779], ["Si", 0.6667, 0.6667, 0.1779], ["Si", 0.8333, 0.0, 0.1779], ["Si", 0.6667, 0.1667, 0.1779], ["Si", 0.8333, 0.5, 0.1779], ["Si", 0.0, 0.8333, 0.1779], ["Si", 0.0, 0.3333, 0.1779], ["C", 1.0, 0.5, 0.1926], ["C", 0.1667, 0.8333, 0.1926], ["C", 0.0, 0.0, 0.1926], ["C", 0.1667, 0.3333, 0.1926], ["C", 0.3333, 0.6667, 0.1926], ["C", 0.3333, 0.1667, 0.1926], ["C", 0.5, 0.5, 0.1926], ["C", 0.6667, 0.8333, 0.1926], ["C", 0.5, 1.0, 0.1926], ["C", 0.6667, 0.3333, 0.1926], ["C", 0.8333, 0.6667, 0.1926], ["C", 0.8333, 0.1667, 0.1926], ["Si", 1.0, 0.5, 0.2372], ["Si", 0.1667, 0.8333, 0.2372], ["Si", 0.0, 0.0, 0.2372], ["Si", 0.1667, 0.3333, 0.2372], ["Si", 0.3333, 0.6667, 0.2372], ["Si", 0.3333, 0.1667, 0.2372], ["Si", 0.5, 0.5, 0.2372], ["Si", 0.6667, 0.8333, 0.2372], ["Si", 0.5, 1.0, 0.2372], ["Si", 0.6667, 0.3333, 0.2372], ["Si", 0.8333, 0.6667, 0.2372], ["Si", 0.8333, 0.1667, 0.2372], ["C", 0.1667, 0.6667, 0.2521], ["C", 0.3333, 0.0, 0.2521], ["C", 0.1667, 0.1667, 0.2521], ["C", 0.3333, 0.5, 0.2521], ["C", 0.5, 0.8333, 0.2521], ["C", 0.5, 0.3333, 0.2521], ["C", 0.6667, 0.6667, 0.2521], ["C", 0.8333, 0.0, 0.2521], ["C", 0.6667, 0.1667, 0.2521], ["C", 0.8333, 0.5, 0.2521], ["C", 0.0, 0.8333, 0.2521], ["C", 0.0, 0.3333, 0.2521], ["H", 0.1667, 0.6667, 0.2773], ["H", 0.3333, 0.0, 0.2773], ["H", 0.1667, 0.1667, 0.2773], ["H", 0.3333, 0.5, 0.2773], ["H", 0.5, 0.8333, 0.2773], ["H", 0.5, 0.3333, 0.2773], ["H", 0.6667, 0.6667, 0.2773], ["H", 0.8333, 0.0, 0.2773], ["H", 0.6667, 0.1667, 0.2773], ["H", 0.8333, 0.5, 0.2773], ["H", 0.0, 0.8333, 0.2773], ["H", 0.0, 0.3333, 0.2773], ["Ti", 0.0256, 0.1474, 0.7609], ["O", 0.6555, 0.816, 0.6841], ["Ti", 0.8327, 0.0181, 0.9338], ["O", 0.6894, 0.4439, 0.9012], ["O", 0.3323, 0.8341, 0.7326], ["Ti", 0.5546, 0.3568, 0.9291], ["O", 0.7296, 0.5649, 0.7905], ["O", 0.3541, 0.1653, 0.9631], ["O", 0.5035, 0.6782, 0.9073], ["Ti", 0.1263, 0.9197, 0.7743], ["O", 0.6897, 0.3337, 0.6838], ["O", 0.9439, 0.4281, 0.8705], ["O", 0.9967, 0.833, 0.8062], ["O", 0.3039, 0.6517, 0.6847], ["O", 0.9605, 0.2575, 0.7402], ["O", 0.1783, 0.8569, 0.9609], ["Ti", 0.6951, 0.764, 0.875], ["Ti", 0.5193, 0.0205, 0.7255], ["Ti", 0.4272, 0.2718, 0.7217], ["O", 0.8645, 0.7561, 0.8642], ["O", 0.1108, 0.7803, 0.8656], ["O", 0.4157, 0.1212, 0.7434], ["O", 0.1788, 0.5522, 0.7418], ["Ti", 0.7042, 0.929, 0.806], ["Ti", 0.0264, 0.4305, 0.7669], ["O", 0.6647, 0.8664, 0.9622], ["O", 0.2038, 0.0202, 0.9112], ["O", 0.0431, 0.0441, 0.8692], ["Ti", 0.0352, 0.351, 0.9367], ["O", 0.2975, 0.3262, 0.7365], ["O", 0.1063, 0.3169, 0.7885], ["Ti", 0.2667, 0.3078, 0.8061], ["La", 0.489, 0.1457, 0.8064], ["O", 0.9961, 0.4992, 0.6861], ["La", 0.9796, 0.7835, 0.9228], ["O", 0.6105, 0.7459, 0.7905], ["La", 0.1646, 0.4885, 0.8535], ["O", 0.269, 0.0508, 0.8502], ["O", 0.2742, 0.9083, 0.7904], ["La", 0.3648, 0.7358, 0.7832], ["O", 0.4991, 0.0311, 0.8552], ["Ti", 0.5019, 0.8381, 0.9325], ["O", 0.8346, 0.181, 0.6829], ["Ti", 0.3685, 0.5033, 0.9284], ["Ti", 0.6314, 0.7721, 0.7254], ["O", 0.7916, 0.7445, 0.7363], ["O", 0.3664, 0.6654, 0.9603], ["O", 0.9995, 0.4776, 0.9599], ["Ti", 0.553, 0.5599, 0.8086], ["O", 0.7125, 0.9046, 0.8495], ["O", 0.1835, 0.119, 0.7895], ["Ti", 0.3298, 0.881, 0.8657], ["O", 0.0462, 0.9968, 0.7413], ["O", 0.4935, 0.4842, 0.9599], ["La", 0.7098, 0.2147, 0.8825], ["Ti", 0.051, 0.8964, 0.847], ["O", 0.3491, 0.18, 0.6844], ["O", 0.9389, 0.1915, 0.9097], ["O", 0.3583, 0.5222, 0.8067], ["O", 0.3714, 0.3522, 0.9079], ["O", 0.6602, 0.3378, 0.9618], ["O", 0.605, 0.4312, 0.7354], ["Ti", 0.3142, 0.4762, 0.7102], ["O", 0.611, 0.9182, 0.7396], ["O", 0.8514, 0.6806, 0.6837], ["O", 0.4647, 0.487, 0.6849], ["O", 0.1713, 0.3517, 0.6833], ["O", 0.2369, 0.2996, 0.8484], ["O", 0.3592, 0.8617, 0.9091], ["O", 0.6799, 0.1893, 0.7356], ["O", 0.1455, 0.8212, 0.6839], ["O", 0.0541, 0.5295, 0.8037], ["O", 0.6908, 0.3036, 0.8337], ["O", 0.4937, 0.17, 0.9124], ["O", 0.8592, 0.1773, 0.9631], ["Ti", 0.8235, 0.3109, 0.7089], ["O", 0.5979, 0.5919, 0.849], ["Ti", 0.1793, 0.6989, 0.7128], ["O", 0.8373, 0.6617, 0.9615], ["O", 0.4772, 0.9746, 0.9623], ["O", 0.9717, 0.9907, 0.96], ["La", 0.856, 0.54, 0.8378], ["Ti", 0.2305, 0.1572, 0.8786], ["O", 0.3293, 0.738, 0.8436], ["O", 0.6566, 0.988, 0.913], ["O", 0.4588, 0.3558, 0.8018], ["Ti", 0.3444, 0.0227, 0.9366], ["O", 0.8769, 0.0401, 0.7865], ["O", 0.5726, 0.9769, 0.7977], ["O", 0.1756, 0.3444, 0.9616], ["O", 0.5047, 0.007, 0.6837], ["O", 0.4565, 0.6281, 0.7367], ["Ti", 0.9747, 0.8379, 0.7094], ["O", 0.9959, 0.981, 0.6826], ["Ti", 0.7745, 0.5619, 0.7499], ["O", 0.8068, 0.8565, 0.9106], ["O", 0.0526, 0.7567, 0.7407], ["O", 0.1924, 0.4726, 0.9105], ["O", 0.8806, 0.459, 0.7471]]}, "definitions": "The barrier for holes is the channel's valence edge less the insulator's, and that for electrons is the insulator's conduction edge less the channel's. By our own rule, the glass's valence edge passes over one filled level for every 20 anions, which in oxides usually puts it 0.2 to 0.7 eV under the highest, and with nitrogen can put it further. Its conduction edge passes over up to as many empty levels that are spread over fewer than ten atoms.", "run_times": ["r²SCAN and HSE06 on the channel's crystal (8 atoms): 8 s on 16 vCPUs (Intel Xeon).", "melt, quench and vibrations of the glass with PET-MAD, 6 runs (116 atoms): 938 to 2,749 s each on 4 vCPUs (AMD EPYC, Intel Xeon).", "r²SCAN relaxation of the glass in the DFT code, 6 runs (116 atoms): 180 to 1,814 s each on 16 vCPUs (AMD EPYC, Intel Xeon).", "levels of the glass in the DFT code, once with HSE06 and twice with dielectric-dependent PBE0, 6 runs (116 atoms): 400 to 1,444 s each on 16 vCPUs (AMD EPYC, Intel Xeon).", "melt and quench of the insulator on the channel with PET-MAD, 10 runs (267 atoms): 861 to 1,700 s each on 16 vCPUs (AMD EPYC, Intel Xeon).", "r²SCAN relaxation of the stack in the DFT code, 10 runs (363 atoms): 180 to 824 s each on 16 vCPUs (AMD EPYC, Intel Xeon)."]}